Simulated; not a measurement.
{"formula": "CoAuS2", "space_group": "R-3m", "property": "lattice thermal conductivity", "of": {"temperature_K": 300}, "method": {"name": "the phonons' Boltzmann equation with three-phonon, four-phonon and isotope scattering, and wave-like tunnelling between branches, on forces from r²SCAN", "program": "The DFT code, phono3py 4.13 and FourPhonon 1.3, with our own scripts for the force constants", "known_error": "In our test of r²SCAN near 300 K on 44 crystals that are bonded in three dimensions, it lay typically 13% above single crystals' measured values and 50% above polycrystals', and one in ten was off by a factor of 2."}, "notes": ["The conductivity is a mean over directions, for the perfect lattice as it is at 0 K, whether or not that survives to this temperature.", "The force constants were fitted to the forces in 108 randomly displaced supercells, with Born charges found by perturbation theory with r²SCAN.", "The strongest bonds set the cubic forces' share, which says little of a loosely held atom.", "The carriers' medians are weighted by the heat that each mode carries, and that of the free path needn't be the product of the other two. These medians follow whichever modes still carry the heat, so more scattering can raise them.", "Branches are counted from the lowest at each wavevector.", "The phonons' mesh has 3,969 wavevectors, and a listed mode's share of the heat is that of all its equivalent wavevectors together. The modes nearest Γ also stand for the longer waves that the mesh misses, so their shares, and those of the lowest frequencies, depend on the mesh. The four-phonon rates are sampled at random, so the lifetime and share of a mode that is scattered mostly that way can be far off.", "The grains' walls are taken to scatter every phonon. The values by axis within one grain include tunnelling.", "The crystal is taken as perfectly ordered, and any mixing of its elements on one kind of site, as in a solid solution, would usually lower the conductivity, and greatly if their masses differ widely.", "Wavevectors q are in the reciprocal axes of the conventional cell.", "The values leave out spin–orbit coupling.", "The remaining notes are on the crystal's structure and ground state.", "With spin–orbit coupling a gap in r²SCAN is usually too narrow, so it needn't be nearer the real one than the gap without."], "structure": {"cell": {"a": 3.358, "c": 20.705}, "sites": [["Co", "3a", 0, 0, 0], ["Au", "3b", 0, 0, 0.5], ["S", "6c", 0, 0, 0.3883]], "relaxed_in": "r²SCAN", "starting_structure": "a calculated one from the Open Quantum Materials Database"}, "values": {"conductivity_W_per_m_K": 34, "conductivity_by_axis_W_per_m_K": {"a": 36, "b": 36, "c": 30}, "isotopically_pure_conductivity_W_per_m_K": 34, "conductivity_in_100_nm_grains_W_per_m_K": 16, "conductivity_by_axis_within_one_100_nm_grain_W_per_m_K": {"a": 19, "b": 19, "c": 11}, "frequency_below_which_heat_is_carried_in_100_nm_grains_cm-1": {"50%": 150, "90%": 253}, "percent_of_heat_by_the_lowest_three_branches_in_100_nm_grains": 28, "lattice_thermal_diffusivity_mm2_per_s": 16, "isochoric_heat_capacity_MJ_per_m3_K": 2.12, "heat_carriers": {"median_free_path_nm": 85, "median_speed_km_per_s": 3.2, "median_lifetime_ps": 24, "percent_of_heat_capacity_that_carries_half_the_heat": 2.9}, "frequency_below_which_heat_is_carried_cm-1": {"50%": 100, "90%": 226}, "percent_of_heat_by_frequency_cm-1": {"0 to 50": 27, "50 to 100": 23, "100 to 150": 17, "150 to 200": 17, "200 to 250": 10, "250 to 300": 3, "over 300": 3}, "percent_of_heat_by_branch": {"1": 14, "2": 8, "3": 26, "4": 25, "5": 18, "6": 7, "7 to 12": 3}, "modes_that_carry_the_most_heat": [{"branch": 2, "at": "q = (1/21, 0, 0)", "equivalent_wavevectors": 6, "frequency_cm-1": 15, "speed_km_per_s": 2.5, "lifetime_ps": 760, "percent_of_heat": 2.4}, {"branch": 1, "at": "q = (1/21, 0, 0)", "equivalent_wavevectors": 6, "frequency_cm-1": 10, "speed_km_per_s": 1.9, "lifetime_ps": 1400, "percent_of_heat": 2.4}, {"branch": 1, "at": "q = (0, 1/21, 1/3)", "equivalent_wavevectors": 6, "frequency_cm-1": 17, "speed_km_per_s": 2.3, "lifetime_ps": 730, "percent_of_heat": 1.8}, {"branch": 3, "at": "q = (0, 0, 1/3)", "equivalent_wavevectors": 2, "frequency_cm-1": 36, "speed_km_per_s": 6.6, "lifetime_ps": 180, "percent_of_heat": 1.4}, {"branch": 1, "at": "q = (1/21, 0, 1/3)", "equivalent_wavevectors": 6, "frequency_cm-1": 18, "speed_km_per_s": 2.5, "lifetime_ps": 510, "percent_of_heat": 1.4}, {"branch": 3, "at": "q = (1/21, 0, 1/3)", "equivalent_wavevectors": 6, "frequency_cm-1": 39, "speed_km_per_s": 6.0, "lifetime_ps": 82, "percent_of_heat": 1.3}, {"branch": 1, "at": "q = (1/21, 1/21, 0)", "equivalent_wavevectors": 6, "frequency_cm-1": 17, "speed_km_per_s": 2.0, "lifetime_ps": 870, "percent_of_heat": 1.3}, {"branch": 3, "at": "q = (0, 1/21, 1/3)", "equivalent_wavevectors": 6, "frequency_cm-1": 40, "speed_km_per_s": 5.9, "lifetime_ps": 73, "percent_of_heat": 1.1}], "heat_capacity_weighted_anharmonic_linewidth_percent_of_frequency": 1.8, "that_linewidth_without_four_phonon_scattering_percent": 0.3, "cubic_forces_at_classical_thermal_displacements_percent_of_harmonic": 14, "four_phonon_percent_of_heat_carrying_phonons_scattering": 17, "tunnelling_percent_of_conductivity": 0}, "ground_state": {"method": "r²SCAN", "program": "dft", "energy_above_hull_meV_per_atom": 0, "magnetic_order": "none"}, "notes_on_the_results": {"notes": ["The conductivity would be 50% higher without four-phonon scattering, and 2% lower in the relaxation-time approximation. The rise without four-phonon scattering is more than those collisions' share suggests, partly since it rests on modes with little other scattering, which are sampled coarsely.", "Our own correction for the longest sound waves, which phono3py's mesh samples poorly, gives 7% of the conductivity.", "By the fitted force constants, the lowest optical mode at Γ is 93 cm⁻¹, moving the atoms mostly perpendicular to c, with 38% of its kinetic energy on Au, 35% on Co and 26% on S; and the lowest mode of the waves that double the cell, at q = (0, 1/2, 1), is 38 cm⁻¹, moving the atoms mostly perpendicular to c, with 99% of its kinetic energy on Au. Under 40 cm⁻¹ the fit can be off by tens of cm⁻¹, and can hide a weak instability. A mode can be low because its atoms are heavy, so these shares needn't show which atom is held most loosely.", "A separate calculation of its harmonic spectrum, by frozen waves, found no imaginary mode at its own wavevectors.", "The remaining notes are on the crystal's structure and ground state.", "At its size, the gap in r²SCAN is typically 20 to 40% too narrow, by our tests, and can be under half the real one."]}, "run_times": {"this_property": ["Drawing of randomly displaced supercells: 1 s on 4 vCPUs (AMD EPYC).", "r²SCAN single point, 108 runs: from 6 s (16 atoms, 18 k-points) to 39 s (28 atoms, 20 k-points) on 4 vCPUs (AMD EPYC), summing to 27 min.", "r²SCAN single point, 4 runs (32 atoms): from 13 s (24 k-points) to 22 s (36 k-points) on 16 vCPUs (AMD EPYC), summing to 73 s.", "r²SCAN DFPT permittivity and Born charges with their ground state (4 atoms, 432 k-points, further k-points of its own for the field's response): 23 s on 4 vCPUs (AMD EPYC).", "phono3py and FourPhonon, phonon Boltzmann transport with three-phonon scattering and randomly sampled four-phonon processes, after a fit of force constants to given forces (4 atoms, 3,969 three-phonon q-points): 5.3 min on 16 vCPUs (AMD EPYC).", "Together these used 3.6 vCPU-hours."]}}